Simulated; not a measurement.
{"formula": "La4YTe5", "space_group": "I4/m", "property": "electric field gradients and quadrupole couplings", "method": {"name": "r²SCAN+rVV10", "program": "dft", "known_error": "In our tests on 74 crystals, 83 quadrupole couplings of various elements lay typically 10% from the measured ones, and within 25% four times in five, though small ones can be far off."}, "notes": ["The gradients are for atoms at rest. Vzz is the tensor's principal value of largest size. A coupling is the size of eQVzz/h, for the isotope's tabulated quadrupole moment Q (Stone, IAEA, INDC(NDS)-0833, 2021). A site's number counts its element's sites in the structure's order.", "Spin–orbit coupling is left out, which can move the gradients at and beside Te. In our tests it moved some heavy elements' by next to nothing, and Bi's in Bi₂Se₃ by over half."], "caution": "Some of these results are doubtful; see the notes after them.", "values": {"sites": {"La": {"Vzz_1e21_V_per_m2": 1.23, "asymmetry": 0.85, "Vzz_axis": "at right angles to c (towards a neighbouring Te)", "isotope": "139La", "quadrupole_coupling_size_MHz": 6.14, "highest_NQR_line_MHz": 1.21}, "Y": {"Vzz_1e21_V_per_m2": 3.33, "asymmetry": 0.0}, "Te1": {"Vzz_1e21_V_per_m2": 8.13, "asymmetry": 0.0}, "Te2": {"Vzz_1e21_V_per_m2": 2.94, "asymmetry": 0.19}}}, "structure": {"cell": {"a": 10.11, "c": 6.406}, "sites": [["La", "8h", 0.195, 0.4057, 0], ["Y", "2a", 0, 0, 0], ["Te", "2b", 0, 0, 0.5], ["Te", "8h", 0.1006, 0.712, 0]], "relaxed_in": "r²SCAN+rVV10", "starting_structure": "a calculated one from the Alexandria database"}, "ground_state": {"method": "r²SCAN+rVV10", "program": "dft", "energy_above_hull_meV_per_atom": 13, "magnetic_order": "none"}, "notes_on_the_results": {"notes": ["At Y, Te1 and Te2, a coarser mesh of k-points may change the gradient by up to a quarter, or by 0.04 × 10²¹ V/m² where it is small.", "Where the asymmetry is near 1, Vzz's sign and axis say little."]}, "run_times": {"this_property": ["r²SCAN+rVV10 single point with electric field gradients, 2 runs (10 atoms): 22 s (640 k-points) and 31 s (1,215 k-points) on 16 vCPUs (AMD EPYC)."]}}